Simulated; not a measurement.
{"formula": "La3CuZn2", "space_group": "P4/mmm", "property": "plasma frequency and Fermi velocity", "method": {"name": "r²SCAN", "program": "The DFT code and BoltzTraP2 26.3.1", "known_error": "In our tests on 28 metals, its plasma frequencies missed the measured ones by 13% in the median and were mostly too high, most of all in the magnets Fe and FeSn, at 1.7 and 2.6 times the measured."}, "notes": ["BoltzTraP2 interpolated the bands from 819 irreducible k-points. The sums over the Fermi surface are at 300 K, without spin–orbit coupling. The plasma frequency is Drude's, unscreened. All electrons are taken to have one mean free path λ, which isn't calculated. Correlations that make electrons heavier are left out."], "values": {"plasma_frequency_eV": 4.41, "rms_fermi_velocity_1e5_m_per_s": 4.49, "resistivity_times_mean_free_path_1e-16_ohm_m2": 13.6, "lowest_plasma_frequency_eV": 4.22, "highest_plasma_frequency_eV": 4.5, "resistivity_times_mean_free_path_along_best_axis_1e-16_ohm_m2": 13.3, "resistivity_times_mean_free_path_along_worst_axis_1e-16_ohm_m2": 14.3}, "structure": {"cell": {"a": 3.729, "c": 11.1}, "sites": [["La", "1a", 0, 0, 0], ["La", "2g", 0, 0, 0.3403], ["Cu", "1d", 0.5, 0.5, 0.5], ["Zn", "2h", 0.5, 0.5, 0.1675]], "relaxed_in": "r²SCAN", "starting_structure": "a calculated one from the Alexandria database"}, "ground_state": {"method": "r²SCAN", "program": "dft", "energy_above_hull_meV_per_atom": 21, "magnetic_order": "none"}, "notes_on_the_results": {"notes": ["The plasma frequency is 4.50 eV in the ab plane and 4.22 along c, with a root mean square of 4.41. On their own k-mesh, these sums have 0.95 states per eV and atom at the Fermi level.", "The resistivity times λ is 13.3 × 10⁻¹⁶ Ω m² in the ab plane and 14.3 along c, with a harmonic mean of 13.6."]}, "run_times": {"this_property": ["r²SCAN single point with band energies, 2 runs (6 atoms, 288 k-points): 15 s (bands at 60 k-points) and 20 s (bands at 140 k-points) on 4 vCPUs (AMD EPYC).", "r²SCAN single point with band energies, 5 runs (6 atoms, 288 k-points): from 8 s (bands at 330 k-points) to 15 s (bands at 819 k-points) on 16 vCPUs (AMD EPYC), summing to 64 s.", "BoltzTraP2, band interpolation and Boltzmann transport, 4 runs (6 atoms, 6 bands): from 6 s (60 irreducible k-points) to 8 s (819 irreducible k-points) on 4 vCPUs (AMD EPYC), summing to 26 s.", "Together these used 21 vCPU-minutes."]}}